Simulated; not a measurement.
{"formula": "C7H6Cl2N4", "space_group": "P2_1/c", "property": "point defect", "of": {"defect": "Cl vacancy", "site": ["Cl", "4e", 0.2059, 0.5389, 0.8433]}, "method": {"name": "r²SCAN+rVV10 supercell at one k-point, searched from several starting structures in PBEsol, corrected for its size, and set against HSE06's band edges", "program": "VASP 6.6.1, with our DFT code for the band edges and the permittivity, and pydefect 0.10.1 for the correction", "known_error": "Seven anion vacancies' levels were 0.6 eV from measured ones on average; formation energies were 0.5 eV off for Schottky and Frenkel pairs, nearly all in halides, and a like calculation of neutral oxygen vacancies was 0.8 eV off."}, "notes": ["The remaining notes are on the crystal's structure and ground state.", "In a crystal of molecules, the gap in r²SCAN+rVV10 was typically 35 to 45% narrower than by G₀W₀ in our tests."], "caution": "Some of these results are doubtful; see the notes after them.", "structure": {"cell": {"a": 4.127, "b": 10.005, "c": 21.21, "beta": 98.42}, "sites": [["C", "4e", 0.0611, 0.0022, 0.418], ["C", "4e", 0.0725, 0.0125, 0.9248], ["C", "4e", 0.1717, 0.0027, 0.1258], ["C", "4e", 0.1542, 0.1389, 0.4378], ["C", "4e", 0.1704, 0.1426, 0.9438], ["C", "4e", 0.2816, 0.1366, 0.1513], ["C", "4e", 0.3112, 0.6176, 0.6553], ["H", "4e", 0.1573, 0.2154, 0.1216], ["H", "4e", 0.1809, 0.5678, 0.9532], ["H", "4e", 0.2032, 0.0113, 0.5908], ["H", "4e", 0.1988, 0.5719, 0.4496], ["H", "4e", 0.2301, 0.1488, 0.2001], ["H", "4e", 0.5456, 0.1496, 0.1531], ["N", "4e", 0.0108, 0.2481, 0.9107], ["N", "4e", 0.2315, 0.74, 0.6387], ["N", "4e", 0.3879, 0.1742, 0.4842], ["N", "4e", 0.4001, 0.19, 0.9887], ["Cl", "4e", 0.2059, 0.5389, 0.8433], ["Cl", "4e", 0.3892, 0.1036, 0.7794]], "relaxed_in": "r²SCAN+rVV10", "starting_structure": "a measured one from the Crystallography Open Database"}, "values": {"host_band_gap_eV": 3.65, "stable_charges": [1, 0, -1], "transition_levels": [{"charges": "+1/0", "above_valence_band_eV": 0.85, "below_conduction_band_eV": 2.79}, {"charges": "0/-1", "above_valence_band_eV": 3.62, "below_conduction_band_eV": 0.03}], "formation_energy_with_fermi_level_at_valence_band_top_eV": {"+1": 0.7, "0": 1.55, "-1": 5.17}, "formation_energy_with_fermi_level_in_mid_gap_eV": 1.55, "growth_for_these_energies": {"chemical_potentials_from_elements_at_0_K_eV": {"Cl": -0.4}, "in_equilibrium_with": ["the phases into which the crystal would decompose, in its place", "elemental C", "solid C₂Cl₆ from the Materials Project"]}, "unpaired_electrons": {"+1": 0, "0": 1, "-1": 0}, "capture_of_a_carrier": {"charge_before": 1, "captures": "electron", "zero_phonon_line_eV": 2.79, "relaxation_energy_eV": 0.37, "mean_phonon_energy_meV": 122, "huang_rhys_factor": null, "classical_barrier_to_nonradiative_capture_eV": 3.95, "emission_peak_if_radiative_eV": 2.42, "emission_width_at_300_K_eV": 0.51}}, "ground_state": {"method": "r²SCAN+rVV10", "program": "our DFT code", "energy_above_hull_meV_per_atom": 360, "magnetic_order": "none"}, "notes_on_the_results": {"notes": ["Charges from +3 to −1 were calculated, in a supercell of 228 atoms whose images lie 10.0 Å apart. There, at one mean-value k-point, away from Γ, VASP relaxed nine defect structures with PBEsol, and then, with r²SCAN+rVV10, the best at each charge that the defect held. A relaxation stops, often at its first step in the second functional, once it is predicted to gain under 4 meV more in the first or 8 meV in the second, and that gain is counted. One that runs out of steps may have up to 50 meV left. The size correction (after Kumagai and Oba) uses a static permittivity of 2.7 to 3.8 by axis. Of two sites it is on the one that is lowest at a charge of +1, by 1.89 eV in PBEsol. Its other charges were started only there, and on another site its levels may differ.", "Aligned by the mean electrostatic potential, HSE06's valence-band top lies 0.37 eV below r²SCAN+rVV10's, and its conduction-band bottom 0.39 eV above r²SCAN+rVV10's, whose gap is 2.89 eV with the supercell's settings. Unless it is said below, a deep level stays put while those edges move, so its depth changes by that edge's shift.", "At a charge of +1, its nearest C (at first 1.82 Å away) moves about 0.15 Å outwards. At a charge of 0, with one unpaired electron and 60% of the atoms' spin on one C and one N, its nearest C (at first 1.82 Å away) moves by under 0.05 Å on average. At a charge of −1, its nearest C (at first 1.82 Å away) moves by under 0.05 Å on average.", "By these energies the crystal can't form from Cl₂, H₂ and N₂ at 1000 K and 1 bar (−1.20 eV for Cl, −0.71 eV for H and −1.03 eV for N), so, of the growths that its competing phases allow, the one that needs the least of those gases is taken, whether or not it is the best. These energies put the crystal 354 meV per atom above its competing phases of other formulas, so it is taken as level with them, which narrows the chemical potentials' range or fixes them.", "At a charge of +1 the defect can capture an electron from the conduction-band bottom, which frees 2.79 eV. The atoms then move, by 3.2 amu^½ Å in mass-weighted distance, and give 0.37 eV to phonons, so the emission peaks at 2.42 eV. Of that relaxation, 0.05 eV is the correction for the cell's size, mostly for the ions' polarisation beyond it. The motion and its forces are only those within the cell. By the forces that set off that motion, the phonons' mean energy is 122 meV, and so the Huang–Rhys factor is 3.0. That makes the band 0.50 eV wide at half its height in the cold, and 0.51 eV at 300 K. The two states' parabolas cross 4.0 eV up, which is the classical barrier to capture without light. Any error in HSE06's gap passes into these energies. Stiff modes rule the phonons' mean energy, and far softer ones the atoms' motion, so that Huang–Rhys factor can't be trusted. In our tests in GaN, this method's emission peaks were 0.15 to 0.9 eV too low.", "No growth is in equilibrium with so unstable a crystal. Its own atoms' chemical potentials are on average 0.35 eV higher than those that are used, and one element's may be many times that, which would shift the formation energies, but not the levels.", "The level (0/−1) lies inside r²SCAN's own conduction band, and would leave the gap if it moved with that edge to HSE06's. The level (0/−1) lies so near the conduction-band bottom that the charge −1 may not be stable. HSE06 often makes so wide a gap too narrow, by a few tenths of an eV or, in the widest, by over 2 eV, so levels may lie further from one edge or both than is given, and one just inside the true gap may be missed. The edges' error also passes into the formation energies of charged states, and of those with a shallow or localised carrier.", "The remaining notes are on the crystal's structure and ground state.", "Its volume ends 6% smaller than in the measured structure from which it began. The calculation leaves out thermal and zero-point expansion."]}, "run_times": {"this_property": ["Our DFT code, r²SCAN single point, 2 runs (76 atoms): 12 s (12 k-points) and 17 s (48 k-points) on 16 vCPUs (Intel Xeon).", "Our DFT code, r²SCAN single point with band energies, 4 runs (76 atoms): from 11 s (12 k-points, bands at 8 k-points) to 31 s (12 k-points, bands at 42 k-points) on 16 vCPUs (Intel Xeon), summing to 70 s.", "Our DFT code, HSE06 single point with band energies (76 atoms, 10 k-points, bands at 2 k-points): 4.5 min on 32 vCPUs (Intel Xeon).", "Our DFT code, r²SCAN DFPT Γ-point phonons, permittivity and Born charges with their ground state (76 atoms, 20 k-points, further k-points of its own for the field's response): 4.7 min on 16 vCPUs (Intel Xeon).", "pydefect, finite-size charge corrections, 9 runs: 3 to 4 s each on 4 vCPUs, summing to 31 s.", "Its runs, timed or not, include those on the perfect crystal, and any on an element, but not those behind its hull of competing phases."]}}